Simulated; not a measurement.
{"formula": "Li5PuO6", "space_group": "C2/m", "property": "effective masses", "method": {"name": "r²SCAN without spin–orbit coupling or phonons, as the bare bands' conductivity masses, averaged over each edge's carriers at 300 K", "program": "The DFT code and BoltzTraP2 26.3.1", "known_error": "We have no test on magnets or on bands as narrow as its electrons', whose masses depend strongly on the functional, and whose real carriers often hop as small polarons."}, "notes": ["A carrier's mass is the harmonic mean over directions.", "The distance to the next band is the least at one k-point, among the states within 0.1 eV of the edge.", "A density-of-states mass is that of one band with both spins which would hold as many carriers.", "The moments are held in their order, which a real crystal may have lost at 300 K. Another order, even of nearly the same energy, can halve or double a heavy mass.", "In reality an actinide's 5f bands are much changed by spin–orbit coupling and by correlation, which are left out, so the figures for any edge that is made of them are only a rough guide.", "Coordinates of k are in the reciprocal axes of the conventional cell.", "The remaining notes are on the crystal's structure and ground state.", "A partly filled 5f shell has several states in r²SCAN, and a calculation can end in one that is up to 0.1 eV per atom above the lowest, with another gap and another ranking of the magnetic orders.", "r²SCAN puts the filled 5f levels of plutonium too high and the empty ones too low, so the real gap may be much wider than r²SCAN's, as it was by 1.5 to 2 eV in our tests of three dioxides.", "With spin–orbit coupling a gap in r²SCAN is usually too narrow, so it needn't be nearer the real one than the gap without.", "r²SCAN can choose the wrong magnetic order, or give one to a crystal that really has none."], "caution": "Some of these results are doubtful; see the notes after them.", "values": {"electron_mass_mₑ": 5.0, "electron_masses_by_direction_mₑ": {"along b": 3.5, "at 4° from the normal to the ab plane": 6.0, "at 4° from a": 7.1}, "electron_density_of_states_mass_mₑ": 3.0, "effective_density_of_conduction_states_at_300_K_per_cm3": 1.3e+20, "conduction_bottom_at": "zone-boundary point k = (0, 0, 0.5)", "distance_to_the_next_conduction_band_of_its_spin_eV": 0.15, "distance_to_the_conduction_bottom_of_the_other_spin_eV": 0.15, "hole_mass_mₑ": 2.0, "hole_masses_by_direction_mₑ": {"along [10−1]": 0.98, "along b": 4.0, "along [101]": 5.0}, "hole_density_of_states_mass_mₑ": 2.7, "effective_density_of_valence_states_at_300_K_per_cm3": 1.1e+20, "valence_top_at": "near k = (0.4, 0.02, −0.39)", "distance_to_the_next_valence_band_of_its_spin_eV": 0.24, "distance_to_the_valence_top_of_the_other_spin_eV": 0.15}, "structure": {"cell": {"a": 5.174, "b": 8.984, "c": 5.133, "beta": 109.44}, "sites": [["Li", "2a", 0, 0, 0], ["Li", "4g", 0, 0.3191, 0], ["Li", "4h", 0, 0.1674, 0.5], ["Pu", "2d", 0, 0.5, 0.5], ["O", "4i", 0.264, 0, 0.7302], ["O", "8j", 0.2374, 0.3422, 0.7424]], "relaxed_in": "r²SCAN", "starting_structure": "a calculated one from the Alexandria database"}, "ground_state": {"method": "r²SCAN", "program": "dft", "energy_above_hull_meV_per_atom": 0, "magnetic_order": "ferromagnetic", "kind_of_order_is_decided_in_this_method": false}, "notes_on_the_results": {"notes": ["The gap of these bands, 1.83 eV, is well under HSE06's, 3.06, so their edges may be other states than the real ones, or have other shapes.", "The remaining notes are on the crystal's structure and ground state.", "The ground state's moments on plutonium are the spins alone, without the orbital moments that spin–orbit coupling brings. The real moments on plutonium, and their order, may be quite different, or they may vanish.", "The magnetic order is undecided, since the lowest states are too close to rank with confidence.", "The gap depends on the order: in r²SCAN and on the same k-points, another state, with opposed spins and no net moment, has a gap that is 0.10 eV wider."]}, "run_times": {"this_property": ["r²SCAN single point with band energies, 6 runs (12 atoms, 392 k-points, spin-polarised): from 15 s (bands at 320 k-points) to 41 s (bands at 259 k-points) on 16 vCPUs, summing to 2.9 min.", "BoltzTraP2, band interpolation and Boltzmann transport (12 atoms, 12 bands, 662 irreducible k-points): 27 s on 4 vCPUs (AMD EPYC).", "Together these used 47 vCPU-minutes."]}}